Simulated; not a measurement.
{"title": "CH₂F₂ breaking its C–F bond, on bare zinc-blende ZnS(110)", "sort": "an etchant's dissociation", "process": "chemical etching, by neutral molecules or atoms in a vacuum, with no ions, light or solvent", "equation": "the surface + CH₂F₂(g) → CH₂F (on 1 S) + F (on 1 Zn)", "notation": "A star marks an atom that is bound to the rest of the solid, a dot a dangling bond, and (g) one molecule or atom in the gas.", "surface": "bare zinc-blende ZnS(110).", "molecules": ["CH₂F₂, difluoromethane"], "series": [{"series": "A molecule breaks one of its bonds on a bare surface (the surface: bare zinc-blende ZnS(110))", "what_changes": "the etchant", "here": "CH₂F₂"}, {"series": "A molecule breaks one of its bonds on a bare surface (the etchant: CH₂F₂)", "what_changes": "the surface and its site", "here": "bare zinc-blende ZnS(110)"}], "method": {"slab": "The slab was cut from the bulk crystal, with 5 atomic layers and a bare, relaxed back. The lowest 2 are held. For this record DFT relaxed all but the 24 held atoms of the slab's 60 (Zn₃₀S₃₀), in a periodic cell of 11.39 by 10.74 Å at 90° (1.22 nm²) that is 25 Å high.", "dft": "Plane-wave PAW DFT, with a cutoff of 570 eV (around which the plane waves fade out), a 2×2 mesh of k-points shifted from Γ by 0.5 and 0.5 of a step, Gaussian smearing of 0.01 eV and a dipole correction. Each gas is one molecule in a box, at the same cutoff. Structures were converged on r²SCAN+rVV10's own forces, to 0.03 eV/Å unless a doubt says otherwise, by our optimiser, in which a learned potential only chooses the next point. Each energy is then a single point with a search for lower electronic states, magnetic ones included. The values in HSE06-D3(BJ), rev-vdW-DF2, RPBE and ωB97M-V are such single points on r²SCAN+rVV10's structures, and not those methods' own minima or saddles. RPBE has no dispersion term, so can put a state that dispersion binds, as it does a large adsorbed molecule, far too high.", "search": "Paths were searched with the potential PET-MAD (PET-MAD-S 1.6, learned from r²SCAN without spin), with D3(BJ) added. From 4 choices of reacting atoms it relaxed 107 poses with the bonds half made, tried to climb from 16 of them to saddles, and drove the bonds from 10 other starts, and found 21 paths, repeats included. The choices were of these sorts: with only F drawn to Zn; with F drawn to Zn and C to S; with F drawn to Zn and C to Zn. 5 of the lowest paths were then tried in DFT. The record gives one that runs downhill from the gas if there is one, and otherwise the lowest, preferring those without side reactions. Each saddle has a negative curvature in DFT, and was followed down on both sides. A lower path, or another reaction altogether, may exist. Any barrier between the gas and the path's start wasn't searched for in DFT. Beside those counts, a second search from 40 new starts, with another learned potential, offered DFT two further paths. The lowest product was sought from poses of the whole gas, and then by 436 relaxations in another learned potential, with the fragments set down at random sites or as in like cases' products. DFT relaxed 4 of the forms that those searches gave. The times that are listed leave out those searches' runs on the potentials.", "zero_point_terms": "They are harmonic, from the vibrations of 13 atoms at and around the reacting bonds, with all the others held.", "warnings": "The optimiser's points go through the program's interface for dynamics, which can warn of a trajectory's energy whenever the search jumps to an unrelated structure. A real change of electronic state at a given structure shows against its single point, and is then listed as a doubt."}, "known_errors": ["This sort of step hasn't been checked against measurements. Where 17 saddles from the same search were set against experiments, mostly for small molecules on silicon and metals, r²SCAN+rVV10's energy from the gas was off by 0.38 eV on average (70% of their mean size), and too low in 16.", "In a random 44 steps with a whole barrier, a harder search from another seed moved that by a mean 0.04 eV (3%), and lowered no highest saddle by over 0.05 eV, but in two it found only a barrier 0.3 or 0.5 eV (5 or 48%) higher. Of eight with a partial or stray path, it lowered one by 1.05 eV (75% of those barriers' mean). Of 11 with no barrier, it gave a saddle in one. ", "Energies are electronic ones, extrapolated to no smearing, with no zero-point, thermal or entropy terms and no spin–orbit coupling. They hold for this slab and coverage, and the slab's size wasn't varied for this case.", "The usual search tries only some starts, at nearby pairs of sites, so for a dissociation it can miss a much easier route, such as an attack from another side or by a farther atom."], "reacting_bonds": {"mechanism_searched": "One C–F bond parts. The halves were drawn towards open atoms of the surface, but are free to end anywhere, or to part further.", "site_and_mechanism": "with F drawn to Zn and C to S", "bonds_to_break": ["F64–C61"], "pairs_that_the_search_drew_together": ["Zn49–F64", "S55–C61"]}, "outcome": "One saddle was found on the path. The lowest product found with no other bond of the gas parted is another form of CH₂F (on 1 S) + F (on 1 Zn).", "values": [{"quantity": "barrier", "definition": "The energy of the saddle less that of the path's start.", "eV": {"r²SCAN+rVV10": 1.29, "HSE06-D3(BJ)": 1.5, "rev-vdW-DF2": 1.24, "RPBE": 1.47, "ωB97M-V": 1.56}, "agreement": "The slab's 4 methods with dispersion span 0.32 eV, or 25% of r²SCAN+rVV10's value.", "zero_point_term_to_add_eV": {"r²SCAN+rVV10": -0.04}}, {"quantity": "saddle's energy from the gas", "definition": "The energy of the saddle less that of the reactants apart. It's negative where the saddle lies below the gas's level.", "eV": {"r²SCAN+rVV10": 0.87, "HSE06-D3(BJ)": 1.15, "rev-vdW-DF2": 0.94, "RPBE": 1.56, "ωB97M-V": 1.15}, "agreement": "The slab's 4 methods with dispersion agree on the sign, and span 0.28 eV, or 32% of r²SCAN+rVV10's value. RPBE, without dispersion, has the same sign as r²SCAN+rVV10.", "zero_point_term_to_add_eV": {"r²SCAN+rVV10": -0.02}}, {"quantity": "reverse barrier", "definition": "The energy of the saddle less that of the path's end.", "eV": {"r²SCAN+rVV10": 0.82, "HSE06-D3(BJ)": 1.01, "rev-vdW-DF2": 0.86, "RPBE": 0.97, "ωB97M-V": 1.02}, "agreement": "The slab's 4 methods with dispersion span 0.20 eV, or 24% of r²SCAN+rVV10's value.", "zero_point_term_to_add_eV": {"r²SCAN+rVV10": -0.01}}, {"quantity": "largest rise", "definition": "Each method's own largest rise from one state to a later one, between the reactants and the products, among the states that it calculated. In r²SCAN+rVV10 it's from the path's start to the saddle.", "eV": {"r²SCAN+rVV10": 1.29, "HSE06-D3(BJ)": 1.5, "rev-vdW-DF2": 1.24, "RPBE": 1.56, "ωB97M-V": 1.56}, "agreement": "The slab's 4 methods with dispersion span 0.32 eV, or 25% of r²SCAN+rVV10's value.", "zero_point_term_to_add_eV": {"r²SCAN+rVV10": -0.04}}, {"quantity": "adsorption energy", "definition": "The energy of the path's start less that of the reactants apart. It's negative where the gas binds, before it reacts. Only places near the reacting sites were searched.", "eV": {"r²SCAN+rVV10": -0.42, "HSE06-D3(BJ)": -0.35, "rev-vdW-DF2": -0.3, "RPBE": 0.1, "ωB97M-V": -0.41}, "agreement": "The slab's 4 methods with dispersion agree on the sign, and span 0.12 eV, or 29% of r²SCAN+rVV10's value. RPBE, without dispersion, has the opposite sign to r²SCAN+rVV10.", "zero_point_term_to_add_eV": {"r²SCAN+rVV10": 0.03}}, {"quantity": "reaction energy", "definition": "The energy of the path's end less that of the reactants apart. It's negative where the step releases energy. The product is the minimum in which this path ends, and may not be the lowest.", "eV": {"r²SCAN+rVV10": 0.06, "HSE06-D3(BJ)": 0.15, "rev-vdW-DF2": 0.08, "RPBE": 0.59, "ωB97M-V": 0.14}, "agreement": "The slab's 4 methods with dispersion agree on the sign, and span 0.09 eV. RPBE, without dispersion, has the same sign as r²SCAN+rVV10.", "zero_point_term_to_add_eV": {"r²SCAN+rVV10": -0.01}}, {"quantity": "reaction energy to the lowest product found", "definition": "The energy of the same bond's splitting, to the lowest product of a separate search over sites and conformers, which a learned potential proposed and DFT relaxed. No path to that product was calculated. This case's series take this value. In it C61 is bonded to H63, H62, F65 and S56; F64 is bonded to Zn49.", "eV": {"r²SCAN+rVV10": -0.14, "HSE06-D3(BJ)": -0.02, "rev-vdW-DF2": -0.07, "RPBE": 0.45, "ωB97M-V": -0.08}, "agreement": "The slab's 4 methods with dispersion agree on the sign, and span 0.12 eV, or 86% of r²SCAN+rVV10's value. RPBE, without dispersion, has the opposite sign to r²SCAN+rVV10."}], "rate_constants": {"about": "log₁₀ of rates in s⁻¹ over one saddle at one site, by harmonic transition-state theory. Each takes its method's energies, and r²SCAN+rVV10's quantum vibrations of the atoms that the zero-point terms cover, with those under 50 cm⁻¹ raised to that. The spread is that of the methods with dispersion. It isn't the whole error, since tunnelling, other paths, anharmonic motion and the other atoms' entropy are left out. None is given where a barrier is too low for the theory, or from a molecule that the method binds by under 3kT. They haven't been checked against measurements, and aren't rates of growth or etching.", "tables": [{"of": "From the gas over the saddle. It's for a free site and an ideal gas at 1 Torr, and holds while adsorbed molecules mostly desorb again. None is given where they would mostly fill the site.", "rates": [{"celsius": 25, "log10_per_second": {"r²SCAN+rVV10": -13.6, "HSE06-D3(BJ)": -18.3, "rev-vdW-DF2": -14.7, "RPBE": -25.3, "ωB97M-V": -18.3}, "spread_in_decades": 4.7}, {"celsius": 250, "log10_per_second": {"r²SCAN+rVV10": -7.0, "HSE06-D3(BJ)": -9.7, "rev-vdW-DF2": -7.6, "RPBE": -13.7, "ωB97M-V": -9.7}, "spread_in_decades": 2.7}, {"celsius": 600, "log10_per_second": {"r²SCAN+rVV10": -3.3, "HSE06-D3(BJ)": -4.9, "rev-vdW-DF2": -3.7, "RPBE": -7.3, "ωB97M-V": -4.9}, "spread_in_decades": 1.6}]}, {"of": "From the path's start over the saddle. The molecule can desorb instead, so this doesn't rank gases by how readily they react.", "rates": [{"celsius": 25, "log10_per_second": {"r²SCAN+rVV10": -9.4, "HSE06-D3(BJ)": -12.9, "rev-vdW-DF2": -8.5, "RPBE": null, "ωB97M-V": -14.0}, "spread_in_decades": 5.5}, {"celsius": 250, "log10_per_second": {"r²SCAN+rVV10": -0.3, "HSE06-D3(BJ)": -2.2, "rev-vdW-DF2": 0.3, "RPBE": null, "ωB97M-V": -2.9}, "spread_in_decades": 3.2}, {"celsius": 600, "log10_per_second": {"r²SCAN+rVV10": 4.6, "HSE06-D3(BJ)": 3.4, "rev-vdW-DF2": 4.9, "RPBE": null, "ωB97M-V": 3.1}, "spread_in_decades": 1.8}]}, {"of": "Backwards from the path's end over the saddle.", "rates": [{"celsius": 25, "log10_per_second": {"r²SCAN+rVV10": -1.5, "HSE06-D3(BJ)": -4.7, "rev-vdW-DF2": -2.2, "RPBE": -4.2, "ωB97M-V": -4.9}, "spread_in_decades": 3.4}, {"celsius": 250, "log10_per_second": {"r²SCAN+rVV10": 4.5, "HSE06-D3(BJ)": 2.6, "rev-vdW-DF2": 4.1, "RPBE": 2.9, "ωB97M-V": 2.5}, "spread_in_decades": 2.0}, {"celsius": 600, "log10_per_second": {"r²SCAN+rVV10": 7.7, "HSE06-D3(BJ)": 6.6, "rev-vdW-DF2": 7.4, "RPBE": 6.7, "ωB97M-V": 6.5}, "spread_in_decades": 1.2}]}]}, "states": {"about": "All of these are r²SCAN+rVV10's, unless a key names another method. An atom's number is its place in the cell, and a bonded neighbour is any atom within about 1.3 times the sum of the covalent radii, which at a saddle can be a mere contact. Energies count from the surface before the step, with any arriving gas far away. An imaginary wavenumber is from DFT's curvature along a direction that the optimiser's model gave, so its size is a lower limit. Stiff vibrations are the harmonic ones above 1300 cm⁻¹, of the atoms around the reacting bonds alone. A slab's gap and edges are those of the whole thin slab at its k-points, surface states and underside included, so they aren't the material's own. Those points omit Γ, so they can overstate even the slab's gap, and serve only to compare states. Where a molecule has no bound empty level, its LUMO is a state of its box. The dipole is the whole cell's, and is positive where its positive end is on top.", "in_order": [{"state": "the surface before the step", "is": "a minimum", "bonded_neighbours_Å": {"Zn49": "S56 2.25, S60 2.25, S43 2.27", "S55": "Zn50 2.25, Zn52 2.25, Zn40 2.31"}, "bader_charges_e": {"Zn49": 0.93, "S55": -0.91}, "gap_eV": {"r²SCAN+rVV10": 3.61, "HSE06-D3(BJ)": 4.31}, "band_edges_from_the_vacuum_eV": {"r²SCAN+rVV10": {"highest_filled": -6.5, "lowest_empty": -2.9}, "HSE06-D3(BJ)": {"highest_filled": -6.94, "lowest_empty": -2.63}}, "dipole_e_Å": 0.0}, {"state": "the arriving gas", "is": "a molecule of CH₂F₂", "lengths_Å": {"F64–C61": 1.36}, "stiff_vibrations_per_cm": [1451, 1527, 3032, 3103], "bonded_neighbours_Å": {"C61": "H63 1.09, H62 1.09, F64 1.36, F65 1.36", "F64": "C61 1.36"}, "bader_charges_e": {"C61": 1.25, "F64": -0.67}, "homo_lumo_gap_eV": {"r²SCAN+rVV10": 8.46, "HSE06-D3(BJ)": 9.2}}, {"state": "the path's start", "is": "a minimum", "energy_eV": -0.42, "lengths_Å": {"F64–C61": 1.39, "Zn49–F64": 2.3, "S55–C61": 3.54}, "stiff_vibrations_per_cm": [1439, 1504, 3059, 3145], "bonded_neighbours_Å": {"Zn49": "S60 2.26, S56 2.26, S43 2.29, F64 2.30", "S55": "Zn52 2.25, Zn50 2.25, Zn40 2.32", "C61": "H62 1.09, H63 1.09, F65 1.35, F64 1.39", "F64": "C61 1.39, Zn49 2.30"}, "bader_charges_e": {"Zn49": 0.99, "S55": -0.93, "C61": 1.2, "F64": -0.69, "sum over the atoms from the gas": -0.01}, "gap_eV": {"r²SCAN+rVV10": 3.61, "HSE06-D3(BJ)": 4.31}, "dipole_e_Å": 0.12}, {"state": "the saddle", "is": "a saddle", "energy_eV": 0.87, "lengths_Å": {"F64–C61": 2.01, "Zn49–F64": 1.91, "S55–C61": 2.32}, "imaginary_wavenumber_per_cm": 381, "stiff_vibrations_per_cm": [1465, 3132, 3315], "bonded_neighbours_Å": {"Zn49": "F64 1.91, S60 2.28, S56 2.30, S43 2.44", "S55": "Zn50 2.28, Zn52 2.29, Zn40 2.39", "C61": "H62 1.08, H63 1.08, F65 1.30", "F64": "Zn49 1.91"}, "bader_charges_e": {"Zn49": 1.08, "S55": -0.83, "C61": 0.85, "F64": -0.7, "sum over the atoms from the gas": -0.24}, "gap_eV": {"r²SCAN+rVV10": 3.44, "HSE06-D3(BJ)": 4.19}, "dipole_e_Å": -0.15}, {"state": "the path's end", "is": "a minimum", "energy_eV": 0.06, "lengths_Å": {"F64–C61": 2.88, "Zn49–F64": 1.84, "S55–C61": 1.84}, "stiff_vibrations_per_cm": [1363, 1494, 2965, 3080], "bonded_neighbours_Å": {"Zn49": "F64 1.84, S60 2.31, S56 2.32, S43 2.42", "S55": "C61 1.84, Zn52 2.33, Zn50 2.35, Zn40 2.44", "C61": "H63 1.09, H62 1.10, F65 1.37, S55 1.84", "F64": "Zn49 1.84"}, "bader_charges_e": {"Zn49": 1.11, "S55": -0.55, "C61": 0.53, "F64": -0.78, "sum over the atoms from the gas": -0.63}, "gap_eV": {"r²SCAN+rVV10": 3.46, "HSE06-D3(BJ)": 4.2}, "dipole_e_Å": -0.26}]}, "structures": {"about": "Positions in Å of the reacting groups and the atoms that hold them, with the vacuum along +z. The minima and saddles are r²SCAN+rVV10's. The slab is periodic in its plane, so two bonded atoms may be printed a cell apart.", "the path's start": "Zn40 5.68 13.43 11.89; S43 3.79 12.08 11.82; Zn49 3.79 10.44 13.42; Zn50 3.79 15.75 13.30; Zn52 7.60 15.75 13.30; S55 5.70 14.69 13.85; S56 5.70 9.31 13.87; S60 1.90 9.29 13.86; C61 4.69 12.17 16.13; H62 4.55 13.20 16.46; H63 5.66 11.99 15.66; F64 3.70 11.91 15.18; F65 4.50 11.32 17.15", "the saddle": "Zn40 5.65 13.41 11.82; S43 3.81 12.02 11.94; Zn49 3.76 10.45 13.80; Zn50 3.70 15.87 13.24; Zn52 7.72 15.81 13.29; S55 5.68 14.84 13.72; S56 5.72 9.23 13.87; S60 1.86 9.21 13.88; C61 4.91 13.11 15.06; H62 3.94 13.37 14.67; H63 5.61 12.43 14.62; F64 3.85 11.44 15.43; F65 5.16 13.47 16.28", "the path's end": "Zn40 5.66 13.30 11.74; S43 3.78 12.03 11.84; Zn49 3.78 10.62 13.81; Zn50 3.59 15.84 13.31; Zn52 7.79 15.89 13.24; S55 5.72 14.88 13.60; S56 5.67 9.28 13.89; S60 1.91 9.27 13.88; C61 5.90 13.94 15.18; H62 5.01 13.31 15.31; H63 6.82 13.36 15.08; F64 3.78 11.99 15.05; F65 6.04 14.85 16.20"}, "run_times": ["search for the step's paths with the learned potential PET-MAD and D3(BJ) (65 atoms): 422 s on 16 vCPUs (Intel Xeon).", "starts for a second search with the learned potential PET-MAD and D3(BJ) (65 atoms): 128 s on 8 vCPUs (AMD EPYC).", "searches for saddles and their ends with a learned potential, and not DFT (65 atoms): 65 s on one shared H100.", "single points on a second search's paths with the learned potential PET-MAD and D3(BJ) (65 atoms): 46 s on 4 vCPUs (Intel Xeon).", "r²SCAN+rVV10 relaxation, with the learned potential PET-MAD choosing the steps, 7 runs (60 to 65 atoms): 72 to 262 s each on 16 vCPUs (AMD EPYC, AMD EPYC 9755, Intel Xeon, Intel Xeon 6975P-C, Intel Xeon Platinum 8488C).", "r²SCAN+rVV10 single point, with a search for lower electronic states, 10 runs (60 to 65 atoms): 88 to 227 s each on 16 vCPUs (AMD EPYC, AMD EPYC 9755, Intel Xeon 6975P-C, Intel Xeon Platinum 8488C).", "r²SCAN+rVV10 relaxation of a molecule in the DFT code, with the learned potential PET-MAD choosing the steps (5 atoms): 29 s on 8 vCPUs (AMD EPYC).", "r²SCAN+rVV10 single point of a molecule in the DFT code, with a search for lower electronic states (5 atoms): 26 s on 8 vCPUs (AMD EPYC).", "r²SCAN+rVV10 search for saddles and their ends in the DFT code, with the learned potential PET-MAD choosing the steps (65 atoms): 950 s on 16 vCPUs (AMD EPYC).", "rev-vdW-DF2 single point, with a search for lower electronic states, 2 runs (60 to 65 atoms): 109 to 163 s each on 16 vCPUs (AMD EPYC 9755, Intel Xeon).", "RPBE single point, with a search for lower electronic states, 2 runs (60 to 65 atoms): 98 to 100 s each on 16 vCPUs (AMD EPYC 9755, Intel Xeon).", "HSE06-D3(BJ) single point, with a search for lower electronic states (65 atoms): 25 s on one H100.", "ωB97M-V single point, with a search for lower electronic states (65 atoms): 54 s on one H100.", "rev-vdW-DF2 single point of a molecule in the DFT code, with a search for lower electronic states (5 atoms): 11 s on 8 vCPUs (AMD EPYC).", "RPBE single point of a molecule in the DFT code, with a search for lower electronic states (5 atoms): 7 s on 8 vCPUs (AMD EPYC).", "HSE06-D3(BJ) single point of a molecule in the DFT code, with a search for lower electronic states (5 atoms): 12 s on 8 vCPUs (AMD EPYC).", "ωB97M-V single point of a molecule in the DFT code, with a search for lower electronic states (5 atoms): 35 s on 8 vCPUs (AMD EPYC).", "HSE06-D3(BJ) single point, with a search for lower electronic states (60 atoms): 471 s on 16 vCPUs (AMD EPYC).", "ωB97M-V single point, with a search for lower electronic states (60 atoms): 3,106 s on 16 vCPUs (Intel Xeon).", "rev-vdW-DF2 single points on 3 structures in the DFT code, with a search for lower electronic states (65 atoms): 335 s on 16 vCPUs (Intel Xeon).", "RPBE single points on 3 structures in the DFT code, with a search for lower electronic states (65 atoms): 194 s on 16 vCPUs (Intel Xeon).", "HSE06-D3(BJ) single points on 3 structures in the DFT code, with a search for lower electronic states (65 atoms): 1,869 s on 16 vCPUs (AMD EPYC).", "ωB97M-V single points on 3 structures in the DFT code, with a search for lower electronic states (65 atoms): 7,063 s on 16 vCPUs (AMD EPYC).", "r²SCAN+rVV10 force constants by finite differences in the DFT code, 4 runs (60 to 65 atoms): 1,560 to 3,133 s each on 16 vCPUs (AMD EPYC 9755, Intel Xeon).", "r²SCAN+rVV10 force constants by finite differences in the DFT code (5 atoms): 101 s on 8 vCPUs (AMD EPYC)."]}